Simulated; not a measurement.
{"formula": "LaMg8Ir4", "space_group": "I4/mmm", "property": "orbital make-up of the electronic states", "method": {"name": "r²SCAN, with Löwdin's projections of the states", "program": "our DFT code", "known_error": "In our tests on 61 crystals, our DFT code and VASP agreed within 0.05 eV on a centre and 1 point on a share nine times in ten, but another choice of orbitals often changes a share by 10 to 60% of itself, and typically moves a centre by 0.1 eV, or by 0.3 for an early metal's d and 0.7 for a metal's p."}, "notes": ["Our DFT code projects the states on free atoms' orbitals, made orthogonal by Löwdin's method, and our own script averages over energy, so counts and shares are approximate.", "A shell's centre is the mean energy of the middle 80% of its filled states, over all its element's atoms, and its marks are the means around their 10% and 90% points. Its count includes its share of the bonds, so a formally empty shell has one too.", "Energies are from the Fermi level, and states are counted down to −12 eV, or −17 for La 5d. A shell may have gaps between its marks, so its centre is a mean and needn't be a level. Weight in a distant band can pull a mark far out, and the centre too.", "Densities of states are of both spins, and are converged to about 5%, except beside narrow peaks and in dips. Those at the Fermi level are averaged over about 0.1 eV, so beside a steep edge they take in its tail.", "The d shell of La is wide enough to take in part of the neighbours' states, so its weight in the filled states and at the Fermi level can be too high.", "The f shell of La is empty in the free atom, so its count is mixed in from other states, and its weight in the filled states and at the Fermi level depends much on the projection.", "These states are calculated without spin–orbit coupling, which would split Ir 5d."], "caution": "Some of these results are doubtful; see the notes after them.", "values": {"filled_shells": {"La 5d": {"electrons_per_atom": 2.7, "centre_eV": -2.22, "lower_mark_eV": -4.5, "upper_mark_eV": -0.3}, "La 4f": {"electrons_per_atom": 0.2, "centre_eV": -1.72, "lower_mark_eV": -3.4, "upper_mark_eV": -0.3}, "Ir 5d": {"electrons_per_atom": 8.6, "centre_eV": -2.22, "lower_mark_eV": -3.6, "upper_mark_eV": -0.6}}, "states_at_the_fermi_level_per_eV_per_atom": 0.46, "mean_states_per_eV_per_atom_in_ranges_from_the_fermi_level": {"−1.5 to 0 eV": 0.63, "−0.3 to 0 eV": 0.78, "0 to 0.3 eV": 0.48, "0 to 1.5 eV": 0.47}, "shares_at_the_fermi_level_percent": {"Ir 5d": 38, "La 5d": 17, "La 4f": 1, "the rest": 44}, "states_at_the_fermi_level_per_eV_per_atom_of_its_element": {"La 5d": 0.99, "La 4f": 0.047, "Ir 5d": 0.57}}, "structure": {"cell": {"a": 9.179, "c": 5.712}, "sites": [["La", "2a", 0, 0, 0], ["Mg", "8i", 0.3338, 0, 0], ["Mg", "8j", 0.2743, 0.5, 0], ["Ir", "8f", 0.25, 0.25, 0.25]], "relaxed_in": "r²SCAN", "starting_structure": "a calculated one from the Alexandria database"}, "ground_state": {"method": "r²SCAN", "program": "our DFT code", "energy_above_hull_meV_per_atom": 86, "magnetic_order": "none"}, "notes_on_the_results": {"notes": ["Within 1.5 eV of the Fermi level the density of states, per eV and atom and averaged over about 0.1 eV, is highest (1.11) at −0.30 eV. It stays above half of that from −0.72 to −0.08 eV. Within 1.5 eV of the Fermi level it is lowest (0.41) at the upper end of that range.", "The rest of the states lies in shells that aren't named, such as most elements' outer s, or in no orbital, as between the atoms. At the Fermi level it is so large that the named shells are a poor description. Most metals' empty p shells aren't projected on, so their neighbours' counts and shares take in part of that weight.", "The remaining notes are on the crystal's structure and ground state.", "Spin–orbit coupling takes the ground state's density of states at the Fermi level from 0.46 to 0.57 per eV per atom."]}, "run_times": {"this_property": ["Our DFT code, r²SCAN single point with density of states (13 atoms, 8×8×8 k-mesh, 14×14×14 k-mesh for the density of states): 45 s on 16 vCPUs (Intel Xeon)."]}}